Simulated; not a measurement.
{"formula": "La7NiPt4", "space_group": "Cm", "property": "electric field gradients and quadrupole couplings", "method": {"name": "r²SCAN", "program": "our DFT code", "known_error": "These runs use's own PAW data, which differ from the ground state's."}, "notes": ["The gradients are for atoms at rest. Vzz is the tensor's principal value of largest size. A coupling is the size of eQVzz/h, for the isotope's tabulated quadrupole moment Q (Stone, IAEA, INDC(NDS)-0833, 2021). A site's number counts its element's sites in the structure's order.", "Spin–orbit coupling is left out, which can move the gradients at and beside Pt. In our tests it moved some heavy elements' by next to nothing, and Bi's in Bi₂Se₃ by over half."], "values": {"sites": {"La1": {"Vzz_1e21_V_per_m2": -6.99, "asymmetry": 0.17, "isotope": "139La", "quadrupole_coupling_size_MHz": 34.8, "highest_NQR_line_MHz": 7.44}, "La2": {"Vzz_1e21_V_per_m2": -6.47, "asymmetry": 0.28, "isotope": "139La", "quadrupole_coupling_size_MHz": 32.2, "highest_NQR_line_MHz": 6.85}, "La3": {"Vzz_1e21_V_per_m2": 6.66, "asymmetry": 0.28, "isotope": "139La", "quadrupole_coupling_size_MHz": 33.2, "highest_NQR_line_MHz": 7.05}, "La4": {"Vzz_1e21_V_per_m2": 6.82, "asymmetry": 0.34, "isotope": "139La", "quadrupole_coupling_size_MHz": 34.0, "highest_NQR_line_MHz": 7.19}, "La5": {"Vzz_1e21_V_per_m2": 6.51, "asymmetry": 0.11, "isotope": "139La", "quadrupole_coupling_size_MHz": 32.4, "highest_NQR_line_MHz": 6.94}, "La6": {"Vzz_1e21_V_per_m2": 7.31, "asymmetry": 0.26, "isotope": "139La", "quadrupole_coupling_size_MHz": 36.4, "highest_NQR_line_MHz": 7.75}, "La7": {"Vzz_1e21_V_per_m2": 2.85, "asymmetry": 0.41, "isotope": "139La", "quadrupole_coupling_size_MHz": 14.2, "highest_NQR_line_MHz": 2.99}, "Ni": {"Vzz_1e21_V_per_m2": -3.6, "asymmetry": 0.17, "isotope": "61Ni", "quadrupole_coupling_size_MHz": 14.1, "highest_NQR_line_MHz": 7.09}, "Pt1": {"Vzz_1e21_V_per_m2": -6.22, "asymmetry": 0.28, "Vzz_axis": "towards a neighbouring La"}, "Pt2": {"Vzz_1e21_V_per_m2": -23.8, "asymmetry": 0.06, "Vzz_axis": "at 86° to its shortest bond (to La)"}, "Pt3": {"Vzz_1e21_V_per_m2": -26.2, "asymmetry": 0.02, "Vzz_axis": "at 87° to its shortest bond (to La)"}, "Pt4": {"Vzz_1e21_V_per_m2": -6.09, "asymmetry": 0.06, "Vzz_axis": "towards a neighbouring La"}}}, "structure": {"cell": {"a": 13.888, "b": 4.101, "c": 12.648, "beta": 103.98}, "sites": [["La", "2a", 0, 0, 0], ["La", "2a", 0.0846, 0, 0.5632], ["La", "2a", 0.3036, 0, 0.4195], ["La", "2a", 0.3863, 0, 0.7288], ["La", "2a", 0.5492, 0, 0.2767], ["La", "2a", 0.6973, 0, 0.8343], ["La", "2a", 0.7777, 0, 0.1417], ["Ni", "2a", 0.1589, 0, 0.2069], ["Pt", "2a", 0.0419, 0, 0.7815], ["Pt", "2a", 0.344, 0, 0.9648], ["Pt", "2a", 0.7396, 0, 0.5986], ["Pt", "2a", 0.9289, 0, 0.3523]], "relaxed_in": "r²SCAN", "starting_structure": "a calculated one from the Alexandria database"}, "ground_state": {"method": "r²SCAN", "program": "our DFT code", "energy_above_hull_meV_per_atom": 33, "magnetic_order": "none"}, "notes_on_the_results": {"notes": ["By Löwdin's projections in our DFT code, Pt1's d orbitals hold 8.97 electrons, and dxy + dx²−y² − (dxz + dyz)/2 − dz² is +0.02, with z along the axis of Vzz; Pt2's d orbitals hold 9.00 electrons, and dxy + dx²−y² − (dxz + dyz)/2 − dz² is −0.02, with z along the axis of Vzz; Pt3's d orbitals hold 8.99 electrons, and dxy + dx²−y² − (dxz + dyz)/2 − dz² is −0.02, with z along the axis of Vzz. These counts move charge from anions to cations, so they compare only between sites with like neighbours, and to about 0.03 electron. A positive imbalance makes Vzz more positive, but uneven p orbitals, which aren't counted, often outweigh it.", "The gradient at Pt1, Pt2, Pt3 and Pt4 is what is left of large parts that cancel.", "The gradient at Ni is less sure than the known error says. In our repeats of gradients over 0.3 × 10²¹ V/m² that passed our other checks, our DFT code's and VASP's sizes differed by over a quarter at 17 of 48 sites of Ni, against 4% of the sites of most other elements.", "At La1, La2, La3, La4, La5, La6, La7 and Ni, a coarser mesh of k-points may change the gradient by up to a quarter, or by 0.04 × 10²¹ V/m² where it is small.", "We haven't compared a gradient at Pt1, Pt2, Pt3 and Pt4 with measurement, so the known error doesn't cover it."]}, "run_times": {"this_property": ["Our DFT code, r²SCAN single point with electric field gradients (12 atoms, 576 k-points): 66 s on 16 vCPUs (Intel Xeon).", "Our DFT code, r²SCAN single point with electric field gradients on a coarser k-mesh as a check (12 atoms, 240 k-points): 4.3 min on 4 vCPUs (Intel Xeon).", "Our DFT code, r²SCAN single point (12 atoms, 240 k-points): 32 s on 16 vCPUs (AMD EPYC).", "Together these used 43 vCPU-minutes."]}}